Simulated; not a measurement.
{"formula": "Ni2ZnB", "space_group": "C2/m", "property": "electric field gradients and quadrupole couplings", "method": {"name": "r²SCAN", "program": "our DFT code", "known_error": "In our tests on 74 crystals, 83 quadrupole couplings of various elements lay typically 10% from the measured ones, and within 25% four times in five, though small ones can be far off."}, "notes": ["The gradients are for atoms at rest. Vzz is the tensor's principal value of largest size. A coupling is the size of eQVzz/h, for the isotope's tabulated quadrupole moment Q (Stone, IAEA, INDC(NDS)-0833, 2021). A site's number counts its element's sites in the structure's order."], "caution": "Some of these results are doubtful; see the notes after them.", "structure": {"cell": {"a": 9.445, "b": 2.818, "c": 5.938, "beta": 92.86}, "sites": [["Ni", "4i", 0.0396, 0, 0.3021], ["Ni", "4i", 0.2293, 0, 0.6639], ["Zn", "4i", 0.3693, 0, 0.0328], ["B", "4i", 0.4055, 0, 0.4488]], "relaxed_in": "r²SCAN", "starting_structure": "a calculated one from the Open Quantum Materials Database"}, "values": {"sites": {"Ni1": {"Vzz_1e21_V_per_m2": -2.49, "asymmetry": 0.79, "isotope": "61Ni", "quadrupole_coupling_size_MHz": 9.76, "highest_NQR_line_MHz": 5.36}, "Ni2": {"Vzz_1e21_V_per_m2": -1.79, "asymmetry": 0.1, "isotope": "61Ni", "quadrupole_coupling_size_MHz": 7.02, "highest_NQR_line_MHz": 3.52}, "Zn": {"Vzz_1e21_V_per_m2": -3.6, "asymmetry": 0.08, "isotope": "67Zn", "quadrupole_coupling_size_MHz": 10.6, "highest_NQR_line_MHz": 3.19}, "B": {"Vzz_1e21_V_per_m2": 0.37, "asymmetry": 0.21, "Vzz_axis": "along c", "isotope": "11B", "quadrupole_coupling_size_MHz": 0.364, "highest_NQR_line_MHz": 0.184}}}, "ground_state": {"method": "r²SCAN", "program": "our DFT code", "energy_above_hull_meV_per_atom": 1, "magnetic_order": "none"}, "notes_on_the_results": {"notes": ["By Löwdin's projections, B's p orbital along the axis of Vzz holds 1.01 electrons, and the two across it 0.96 each on average. These counts move charge from anions to cations, so they compare only between sites with like neighbours, and to about 0.03 electron. In our tests an imbalance of under 0.2 electron followed the gradient poorly.", "The gradient at Ni1 and Ni2 is less sure than the known error says. In our repeats of gradients over 0.3 × 10²¹ V/m² that passed our other checks, our DFT code's and VASP's sizes differed by over a quarter at 17 of 48 sites of Ni and 12 of 44 of Ir, against 4% of all others.", "At Ni1, Ni2 and Zn, a coarser mesh of k-points may change the gradient by up to a quarter, or by 0.04 × 10²¹ V/m² where it is small."]}, "run_times": {"this_property": ["Our DFT code, r²SCAN single point with electric field gradients, 2 runs (8 atoms): 23 s (2,400 k-points) and 37 s (5,040 k-points) on 16 vCPUs (AMD EPYC).", "Our DFT code, r²SCAN single point (8 atoms, 1,152 k-points): 16 s on 16 vCPUs (AMD EPYC).", "Together these used 20 vCPU-minutes."]}}